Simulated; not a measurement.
{"formula": "KMnF4·H2O", "space_group": "C2/c", "property": "magnetic ground state among collinear orders", "method": {"name": "r²SCAN+U (U = 1.7 eV on Mn)", "program": "dft", "known_error": "On oxides and halides with a U in our tests, it told rightly whether a magnet has a net moment or is an antiferromagnet in 158 of 184, missed measured ordered moments by 0.3 μB on average, and gave an order to 10 of 11 that really have none. Its competing phases and elements may have used one too. Put on one zero, their energies agreed within 0.13 meV per atom in nine of ten, but about one magnetic run in fifty ended in another state."}, "notes": ["The moments are spins alone, and a site's is that within a sphere whose radius is about 0.4 of its atom's shortest bond.", "A label such as Mn1 counts that element's sites, in the structure's order.", "In our tests on five chlorides and bromides, the gap in r²SCAN with a U was up to 1.5 eV too narrow. We have tested no fluoride, whose gap may be several eV too narrow."], "caution": "Some of these results are doubtful; see the notes after them.", "structure": {"cell": {"a": 13.706, "b": 6.181, "c": 10.332, "beta": 103.42}, "sites": [["K", "8f", 0.0784, 0.2392, 0.4432], ["Mn", "4c", 0.25, 0.25, 0], ["Mn", "4e", 0, 0.7468, 0.25], ["O", "8f", 0.2389, 0.3165, 0.1976], ["H", "8f", 0.1804, 0.4052, 0.2003], ["H", "8f", 0.2035, 0.1059, 0.7496], ["F", "8f", 0.069, 0.4689, 0.6826], ["F", "8f", 0.073, 0.0394, 0.6886], ["F", "8f", 0.1013, 0.2416, 0.9404], ["F", "8f", 0.2476, 0.4642, 0.4643]], "relaxed_in": "r²SCAN+U (U = 1.7 eV on Mn)", "starting_structure": "a measured one from the Crystallography Open Database"}, "values": {"magnetic_order": "ferrimagnetic", "kind_of_order_is_decided_in_this_method": true, "net_moment_μB_per_formula_unit": 0.0, "site_moments_μB": {"Mn1": 3.23, "Mn2": -3.29}, "list_of_orders": [{"order": "the ground state's order (spins opposed in all of the Mn1–Mn2 pairs at 3.78 Å, all at 5.67 Å and none of the Mn2–Mn2 pairs at 6.02 Å)", "energy_meV_per_magnetic_atom": -7.9}, {"order": "spins opposed in all of the Mn1–Mn2 pairs at 3.78 Å, half at 5.67 Å and half of the Mn2–Mn2 pairs at 6.02 Å", "energy_meV_per_magnetic_atom": -7.8}, {"order": "spins opposed in all of the Mn1–Mn2 pairs at 3.78 Å, none at 5.67 Å and all of the Mn2–Mn2 pairs at 6.02 Å", "energy_meV_per_magnetic_atom": -7.8}, {"order": "parallel spins", "energy_meV_per_magnetic_atom": 0}]}, "ground_state": {"method": "r²SCAN+U", "program": "dft", "energy_above_hull_meV_per_atom": 3}, "notes_on_the_results": {"notes": ["By their coarse meshes of k-points, the list's energies can be several meV off.", "Spins are opposed in all of the Mn1–Mn2 pairs at 3.78 Å.", "This is the lowest state found from 11 collinear starts. The list's distances and energies, per Mn, are from rougher runs with fewer k-points, on the structure relaxed from parallel spins. With the two compared states relaxed and with the full k-points, this state lies 9.3 meV per Mn below parallel spins. The list leaves out further states, from −3.9 up.", "The electrons with a U may settle in several states, and this is the lowest that a search found in this cell."]}}